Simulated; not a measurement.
{"formula": "Ba3HfF10", "space_group": "Cmcm", "property": "doping limits", "method": {"name": "r²SCAN supercells of the charged native defects, at one k-point, corrected for their size, and set against HSE06's band edges", "program": "VASP 6.6.1, with our DFT code for the band edges and the permittivity, and pydefect 0.10.1 for the correction", "known_error": "Where two crystals' limits differed by 0.75 eV or more, the one with the lower value had reached the higher measured carrier density in 26 of 26 p-type pairs, mostly against three oxides, and 36 of 47 n-type ones, and in wide gaps the limits can be too hopeful by 0.7 eV or more."}, "notes": ["The limits are from vacancies of Ba, Hf and F; the vacancy of a whole HfF₈ ion; interstitial Ba, Hf and F; the antisites F on Ba, F on Hf, Ba on F, Hf on F, Hf on Ba and Ba on Hf. Of the sites of F, only three were calculated. Net charges are in brackets, with any spin. With its electrons paired, each is taken at its usual charges, or, if it has none, at growing charges of both signs, up to one that is too great for it, and beyond 4 only as far as its ions' full charges lead. Unpaired electrons are tried where one of those states has a level for them. A listed state needn't be the defect's stable one anywhere in the gap, and at a high charge may include carriers that the host traps beside it. No molecular ion was calculated as an interstitial. The supercell has 56 atoms, and its images lie 10.6 Å apart. There, at one mean-value k-point, away from Γ, VASP relaxed 127 defect structures with PBEsol, and then, with r²SCAN, each defect's best at each charge that it held. A relaxation stops, often at its first step in the second functional, once it is predicted to gain under 4 meV more in the first or 8 meV in the second, and that gain is counted. One that runs out of steps may have up to 50 meV left. The size correction (after Kumagai and Oba) uses a static permittivity of 8.1 to 13.9 by axis.", "A limit is the Fermi level at which the first of these native defects costs nothing, and says nothing of whether a dopant dissolves or is shallow. The growth may be as rich in F as the element is at 0 K, and isn't limited by the hot gas.", "The remaining notes are on the crystal's structure and ground state.", "The gap of a halide in r²SCAN is typically 25 to 35% too narrow, by our tests."], "caution": "Some of these results are doubtful; see the notes after them.", "values": {"host_band_gap_eV": 8.95, "p_type_limit_above_valence_band_eV": 1.08, "n_type_limit_below_conduction_band_eV": 1.41, "growth_for_these_limits": "the best for each doping", "are_only_lower_bounds": true}, "structure": {"cell": {"a": 10.964, "b": 13.302, "c": 6.084}, "sites": [["Ba", "4c", 0, 0.1117, 0.25], ["Ba", "8g", 0.2133, 0.3884, 0.25], ["Hf", "4c", 0, 0.68, 0.25], ["F", "8e", 0.1387, 0, 0], ["F", "8f", 0, 0.3976, 0.0394], ["F", "8g", 0.1621, 0.5961, 0.25], ["F", "16h", 0.1165, 0.2315, 0.5412]], "relaxed_in": "r²SCAN", "starting_structure": "a guess, made by putting other elements into another crystal's structure, and relaxing or resizing it with learned potentials"}, "ground_state": {"method": "r²SCAN", "program": "our DFT code", "energy_above_hull_meV_per_atom": 4, "magnetic_order": "none"}, "notes_on_the_results": {"notes": ["Aligned by the mean electrostatic potential, HSE06's valence-band top lies 1.06 eV below r²SCAN's, and its conduction-band bottom 0.57 eV above r²SCAN's, whose gap is 7.33 eV with the supercell's settings. These values leave out spin–orbit coupling, which hardly changes the ground state's gap. HSE06 can make a gap this wide too narrow, and both limits too hopeful. In our tests the limits were up to 0.7 eV too hopeful in main-group oxides and nitrides, and the gaps fell shortest in salts, while those of titanates and a tantalate were about right. The chemical potentials are bounded by the crystal's competing phases, calculated in our DFT code with r²SCAN at 0 K. Any lower form of its own formula is ignored. These energies put the crystal 4 meV per atom above its competing phases of other formulas, which is within the functional's error, so it is taken as level with them, which narrows the chemical potentials' range or fixes them.", "p-type limit: 1.08 eV, counted from the valence-band top into the gap. With the Fermi level there, the F vacancy (+) costs nothing. This is with chemical potentials, counted from the elements at 0 K, of −12.51 eV for Ba, −21.37 eV for Hf and −0.02 eV for F, in equilibrium with solid BaF₂ from the Materials Project, solid Ba₂HfF₈ (structure by analogy) and solid BaF₄ from OQMD. The limit depends on how stable solid BaF₄ really is, for which only a predicted structure was used.", "In that growth, with the Fermi level at the valence-band top, the formation energies, in the order in which the donors would pin it, are −1.08 eV for the F vacancy (+), −0.47 eV for interstitial F (+), −0.93 eV for Hf on Ba (2+), −0.06 eV for F on Hf (2+, spin 1/2), 0.59 eV for the HfF₈ vacancy (4+), 0.31 eV for F on Hf (+, spin 1), 2.85 eV for Hf on F (5+), 1.84 eV for Ba on F (3+), 2.92 eV for interstitial Hf (4+), 2.88 eV for interstitial Ba (2+), 7.20 eV for Hf on F (4+, spin 1/2), 5.71 eV for the HfF₈ vacancy (3+, spin 1/2), 7.48 eV for interstitial Hf (3+, spin 1/2), 3.04 eV for F on Ba (+), 8.01 eV for Ba on F (2+, spin 1/2), 12.35 eV for Hf on F (3+), 6.62 eV for Hf on Ba (+, spin 1/2), 18.83 eV for Hf on F (2+, spin 1/2), 9.46 eV for interstitial Ba (+, spin 1/2), 15.06 eV for Ba on F (+) and 25.79 eV for Hf on F (+). For a lower form of Hf on F (5+) there is only a rough estimate from PBEsol, by which it would pin the Fermi level later. Around the F vacancy (+), its nearest Hf (at first 2.04 Å away) moves about 0.05 Å outwards.", "n-type limit: 1.41 eV, counted from the conduction-band bottom into the gap. With the Fermi level there, interstitial F (−) costs nothing. This is with chemical potentials, counted from the elements at 0 K, of −1.83 eV for Ba, 0.00 eV for Hf and −5.36 eV for F, in equilibrium with elemental Hf, solid BaF₂ from the Materials Project and solid Ba₂HfF₈ (structure by analogy). The limit depends on how stable solid Ba₂HfF₈ really is, for which only a predicted structure was used.", "In that growth, with the Fermi level at the conduction-band bottom, the formation energies, in the order in which the acceptors would pin it, are −1.41 eV for interstitial F (−), −1.93 eV for the Ba vacancy (2−), −2.82 eV for F on Ba (3−), −0.99 eV for Ba on Hf (2−), −1.48 eV for the Hf vacancy (4−), 0.54 eV for the F vacancy (−), 4.28 eV for the Hf vacancy (3−, spin 1/2), 4.98 eV for Ba on F (3−, spin 1), 6.93 eV for Hf on F (4−, spin 1/2), 4.03 eV for F on Ba (2−, spin 1/2), 7.05 eV for Hf on F (3−, spin 2), 9.14 eV for F on Hf (3−), 6.88 eV for Hf on F (2−, spin 3/2), 5.17 eV for the Ba vacancy (−, spin 1/2), 5.71 eV for Hf on F (−, spin 1), 5.83 eV for Ba on Hf (−, spin 1/2), 7.11 eV for Ba on F (−), 15.17 eV for F on Hf (2−, spin 1/2), 10.41 eV for F on Ba (−) and 21.76 eV for F on Hf (−, spin 1). Where a defect costs more at a greater charge, by these energies it never takes that charge with the Fermi level in the gap. For F on Hf (5−), F on Hf (4−), a lower form of Ba on F (−) and a lower form of Hf on F (3−, spin 2) there is only a rough estimate from PBEsol, by which each would pin the Fermi level later. Interstitial F (−) has 8 F at 2.63 to 2.73 Å, 5 Ba at 2.73 to 3.09 Å and 1 Hf at 2.83 Å.", "The F vacancy (2+), interstitial F (2+), F on Ba (3+), F on Ba (2+) and F on Hf (3+) are left out, since each doesn't hold that charge here, and takes electrons from the valence band or from distant atoms. Whether a defect holds a charge was tested only in PBEsol or r²SCAN, so a state that is left out might be held with the Fermi level between r²SCAN's band edge and HSE06's. One of the runs for each of F on Hf (5−) and Ba on F (3−, spin 1) gave no usable energy, so a cheaper form may have been missed. A hole or an electron in a wide orbital that is made of a band's own states is taken to move with that band's edge from r²SCAN to HSE06. The formation energies above include that change, which is 2.11 eV for F on Ba (+).", "A self-trapped hole in the perfect crystal, which isn't counted here, costs nothing with the Fermi level 1.91 eV above the valence-band top, so by this method it pins the Fermi level there first."]}, "run_times": {"this_property": ["Our DFT code, r²SCAN single point (28 atoms, 24 k-points): 13 s on 4 vCPUs (AMD EPYC).", "Our DFT code, HSE06 single point with band energies (28 atoms, 3×3×3 k-mesh, bands at 1 k-point): 2.8 min on 16 vCPUs (AMD EPYC).", "Our DFT code, r²SCAN single point with band energies (28 atoms, 54 k-points, bands at 4 k-points): 26 s on 4 vCPUs (AMD EPYC).", "Our DFT code, r²SCAN DFPT Γ-point phonons, permittivity and Born charges with their ground state (28 atoms, 24 k-points, further k-points of its own for the field's response): 64 s on 16 vCPUs (AMD EPYC).", "pydefect, finite-size charge corrections, 174 runs: 2 to 5 s each on 4 vCPUs (AMD EPYC), summing to 7.2 min.", "Its runs, timed or not, include those on the perfect crystal, and any on an element, but not those behind its hull of competing phases."]}}